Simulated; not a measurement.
{"material": "amorphous SiO₂/largely crystalline HfO₂ with an oxide layer of Th, at 10.9×10¹⁴ cations/cm²", "family": "thinner and thicker dipole layers between amorphous silica and largely crystalline hafnia", "design": {"dopant": "Th", "codopant": null, "share": 50, "cations": 12}, "added_cations_1e14_per_cm2": {"Th": 10.88}, "method": "Learned potentials made this structure. NEP89 quenched the two films, and PET-MAD relaxed them, and then, with every mass set to 25 u, melted the middle of the stack at 5000 K, held it at 3200 K for 4.5 ps, cooled it to 1400 K in 9 ps and then to 100 K, and relaxed it. r²SCAN at 500 eV (PAW, Γ point, dipole correction) then relaxed it for up to 12 steps, towards 0.12 eV/Å. Atoms tagged 0 stayed where the potentials put them, and those tagged 2 moved as one body. The undoped stacks' and crystalline oxides' values were calculated beforehand in the DFT code, with the same PAW files. A threshold shift is the vacuum step of a blank, which is the same stack with a layer of HfO₂, less this stack's. The blank's layer has as many cations as this one. What HSE06 adds to the blank is taken from a blank with eight. No cell was tested for whether bonds still join the silica to the hafnia.", "check_against_measurements": "At this dose the method failed its check. With La, Al and Y, mean shifts from the blank were 0.37 V off, where predicting no shift gives 0.29, though the three came out in the measured order. From the stack with no layer, which wasn't the check's zero, they were 0.20 V off. The measured values were interpolated or scaled from other doses, and the other elements and quantities are unchecked at this one. No measured shift was compared for Th.", "limits": "There is no silicon channel, gate metal or fixed charge, and the layer was put at the interface by hand. The potentials have no explicit long-range electrostatics. PET-MAD's energies favour large dipoles more than r²SCAN's do, so it probably exaggerates differences between layers. The slab's free faces can set its gap. The melt's height is fixed by an assumed volume for each oxide, which the added thickness mostly repeats.", "note": "This is one small glass. Its step scatters from glass to glass by 0.6 to 1.2 V, depending on the layer, so only the mean of many is a prediction. A state's shares are as the DFT code divides it among the atoms, and another division would give other shares.", "zero_of_the_shifts": "The blank only adds HfO₂ to HfO₂, which should shift nothing, yet its vacuum step lies 0.41 ± 0.05 V from that of the stack with no layer, for an unknown cause. So the zero of these shifts is unsure by about that much, and those from the blank were mostly more negative than the measured ones.", "threshold_shift_of_all_cells_V": {"mean": -0.515, "standard_error": 0.069, "cells": 127, "mean_from_the_stack_with_no_layer": -0.105}, "r2SCAN": {"vacuum_step_hafnia_less_silica_eV": -1.104, "slab_gap_eV": 4.041, "highest_filled_state_shares": {"O": 0.94, "Si": 0.0, "Hf": 0.03, "Th": 0.03}, "lowest_empty_state_shares": {"O": 0.45, "Si": 0.0, "Hf": 0.5, "Th": 0.04}, "threshold_shift_V": -0.504, "largest_force_left_eV_per_angstrom": 0.095, "dopants": {"Th": {"effective_coordination_number": 5.89, "oxygen_bond_angstrom": 2.351, "share_of_its_oxygens_on_Si": 0.52, "share_of_its_oxygens_on_Hf": 0.39}}, "Si_O_Si_bridges": 35, "oxygens_on_one_Si": 26, "O_O_bonds": 0}, "structure_from_the_learned_potentials": {"cell_angstrom": [10.5, 10.5, 32.0], "elements": "O Si O O O O Si O O O Si O O O Si O O Si O Si O Si O O O Si O Si Si O Si Si O O O O Si O O O O O Si O O O O O Si Si Si Si O O O O O O O O Si O O Si Si Si O O Si O Si O Hf O O O Hf Hf Hf O O O Hf Hf O O O Hf Hf O O Hf O O O O Hf O O Hf Hf Hf O O O O O O Hf O Hf O O O O O Hf O Hf Hf O Hf O Hf O O O O O O Hf O Hf O O O O O Hf Hf O O O O O O O O O O Th O O Th O O Th Th Th Th Th Th Th O O O Th O O O O O Th O O O Th O O O", "tags": "101011110110010110111010100010111101110000100001001010100100000101101100222222211122122112121111122112221122211121212121212121212211221212111211111111111111111111111111111111111111", "positions_angstrom": [[8.084, 9.945, 15.122], [9.276, 6.598, 9.194], [1.114, 4.528, 11.458], [2.996, 5.014, 5.477], [8.872, 1.727, 15.764], [1.461, 9.21, 13.628], [10.388, 6.205, 14.464], [5.554, 7.488, 15.744], [1.563, 6.036, 7.208], [8.698, 6.344, 10.647], [2.831, 10.041, 13.259], [9.256, 2.443, 7.761], [2.486, 1.594, 9.201], [7.819, 7.639, 12.801], [8.118, 1.306, 7.65], [0.382, 2.103, 11.564], [3.357, 5.755, 11.43], [5.619, 5.34, 8.748], [4.91, 1.363, 10.577], [3.281, 1.466, 10.671], [10.007, 0.582, 13.573], [3.418, 9.474, 7.731], [7.622, 3.688, 21.611], [8.483, 7.932, 8.675], [3.194, 2.966, 11.349], [4.455, 5.193, 6.18], [5.246, 6.572, 5.817], [1.819, 4.564, 6.544], [7.606, 2.99, 20.054], [4.248, 5.209, 7.838], [0.923, 8.807, 15.109], [0.208, 3.45, 10.631], [9.572, 5.235, 15.512], [9.1, 3.638, 10.539], [0.328, 7.123, 9.14], [5.156, 7.805, 10.702], [5.523, 7.655, 17.381], [6.342, 2.533, 16.093], [0.644, 3.569, 9.048], [4.739, 2.2, 7.894], [10.146, 8.079, 6.766], [4.772, 8.794, 7.155], [8.415, 6.274, 12.237], [6.522, 4.073, 8.229], [7.016, 1.912, 6.616], [3.622, 9.763, 9.334], [6.17, 6.789, 8.276], [6.531, 10.196, 12.013], [5.922, 2.996, 7.138], [5.887, 7.631, 6.902], [10.273, 2.124, 13.102], [8.675, 8.676, 7.25], [10.201, 7.746, 14.942], [8.685, 10.321, 7.299], [0.62, 5.395, 17.717], [0.257, 4.085, 6.441], [2.465, 3.141, 7.065], [9.824, 5.989, 12.986], [2.119, 8.528, 7.584], [7.323, 1.287, 9.065], [10.026, 3.853, 7.895], [3.101, 0.407, 6.998], [5.366, 3.873, 5.878], [4.866, 6.404, 11.397], [0.922, 7.451, 7.647], [9.442, 0.36, 15.062], [8.771, 2.755, 13.026], [9.201, 5.213, 8.295], [2.655, 4.369, 11.948], [5.608, 5.22, 10.372], [3.167, 1.871, 7.746], [7.318, 8.254, 6.412], [9.554, 2.439, 24.994], [8.199, 9.442, 26.454], [2.948, 5.938, 26.464], [8.199, 5.938, 26.455], [9.567, 5.937, 24.987], [6.897, 4.186, 26.093], [9.566, 9.44, 24.985], [3.547, 2.652, 16.458], [1.015, 3.858, 21.189], [10.369, 7.956, 17.999], [1.652, 7.688, 26.094], [6.904, 7.689, 26.085], [5.204, 6.302, 18.199], [8.14, 0.702, 24.504], [5.749, 2.44, 26.522], [0.347, 0.321, 21.761], [5.815, 4.504, 22.507], [2.89, 4.181, 24.513], [5.783, 2.328, 22.861], [1.644, 0.69, 26.101], [1.474, 6.389, 22.295], [1.482, 9.045, 22.275], [3.126, 5.525, 16.651], [3.457, 1.469, 19.343], [7.376, 8.146, 22.519], [0.496, 2.439, 26.523], [5.419, 4.186, 24.709], [1.74, 2.459, 19.618], [2.748, 5.052, 21.148], [4.314, 5.939, 24.991], [0.171, 4.186, 24.711], [5.759, 5.944, 26.514], [5.841, 0.501, 18.07], [9.547, 1.843, 22.61], [2.903, 7.691, 24.509], [5.418, 0.693, 24.709], [4.302, 2.44, 25.0], [7.554, 1.368, 20.471], [6.973, 9.761, 19.425], [4.112, 5.954, 22.836], [5.76, 9.437, 26.515], [4.348, 3.867, 21.388], [5.429, 7.69, 24.697], [3.029, 6.978, 20.388], [6.897, 0.691, 26.092], [4.172, 9.366, 22.851], [4.314, 9.44, 24.993], [10.462, 7.655, 21.809], [2.94, 2.442, 26.482], [3.062, 7.768, 22.385], [8.141, 4.18, 24.505], [9.678, 4.608, 21.412], [0.507, 5.942, 26.518], [2.088, 1.276, 21.605], [2.948, 9.442, 26.465], [9.387, 6.104, 22.797], [0.17, 0.693, 24.71], [2.889, 0.702, 24.514], [7.087, 0.716, 16.523], [7.833, 8.357, 20.638], [1.646, 4.186, 26.1], [8.191, 2.44, 26.473], [9.946, 6.222, 20.296], [0.181, 7.689, 24.701], [10.377, 9.206, 20.395], [8.154, 7.691, 24.5], [7.533, 1.343, 22.584], [10.418, 9.949, 18.543], [6.719, 10.073, 22.452], [0.506, 9.436, 26.516], [2.734, 4.305, 19.271], [4.004, 8.919, 13.369], [7.427, 4.953, 16.994], [9.369, 9.191, 22.827], [5.264, 4.618, 15.162], [0.149, 1.11, 19.919], [1.162, 2.288, 17.736], [5.475, 0.13, 15.44], [3.725, 6.378, 14.605], [6.208, 2.722, 13.147], [3.13, 4.239, 13.512], [7.18, 2.999, 11.212], [6.89, 8.306, 17.959], [6.623, 6.312, 22.315], [4.29, 0.757, 21.533], [9.072, 6.056, 18.003], [6.311, 8.887, 13.793], [5.788, 9.876, 10.049], [3.661, 0.274, 17.357], [5.095, 4.218, 17.542], [1.376, 3.846, 16.175], [8.959, 3.792, 19.57], [0.17, 10.091, 15.896], [8.476, 10.5, 18.096], [7.634, 3.945, 14.815], [7.471, 4.982, 12.544], [5.283, 6.52, 12.947], [2.8, 0.357, 11.809], [2.159, 8.177, 15.939], [4.202, 8.566, 17.697], [2.218, 7.203, 18.118], [2.992, 0.656, 14.437], [0.659, 2.862, 14.231], [5.153, 9.812, 20.241], [4.426, 2.402, 14.391], [1.425, 5.793, 14.589], [6.325, 3.335, 19.208], [1.905, 9.708, 18.282]]}, "structure_after_r2SCAN": {"cell_angstrom": [10.5, 10.5, 32.0], "elements": "O Si O O O O Si O O O Si O O O Si O O Si O Si O Si O O O Si O Si Si O Si Si O O O O Si O O O O O Si O O O O O Si Si Si Si O O O O O O O O Si O O Si Si Si O O Si O Si O Hf O O O Hf Hf Hf O O O Hf Hf O O O Hf Hf O O Hf O O O O Hf O O Hf Hf Hf O O O O O O Hf O Hf O O O O O Hf O Hf Hf O Hf O Hf O O O O O O Hf O Hf O O O O O Hf Hf O O O O O O O O O O Th O O Th O O Th Th Th Th Th Th Th O O O Th O O O O O Th O O O Th O O O", "tags": "101011110110010110111010100010111101110000100001001010100100000101101100222222211122122112121111122112221122211121212121212121212211221212111211111111111111111111111111111111111111", "positions_angstrom": [[7.861, 9.929, 14.944], [9.276, 6.598, 9.194], [0.986, 4.638, 11.347], [2.996, 5.014, 5.477], [8.588, 1.739, 15.615], [1.212, 9.297, 13.38], [10.128, 6.222, 14.339], [5.314, 7.428, 15.552], [1.563, 6.036, 7.208], [8.558, 6.341, 10.572], [2.646, 10.071, 13.214], [9.256, 2.443, 7.761], [2.486, 1.594, 9.201], [7.672, 7.591, 12.752], [8.118, 1.306, 7.65], [0.32, 2.185, 11.568], [3.231, 5.89, 11.248], [5.619, 5.34, 8.748], [4.89, 1.43, 10.537], [3.278, 1.577, 10.648], [9.78, 0.625, 13.43], [3.418, 9.474, 7.731], [7.15, 3.554, 21.365], [8.483, 7.932, 8.675], [3.159, 3.128, 11.165], [4.455, 5.193, 6.18], [5.246, 6.572, 5.817], [1.819, 4.564, 6.544], [7.149, 2.883, 19.813], [4.248, 5.209, 7.838], [0.661, 8.877, 14.858], [0.103, 3.492, 10.598], [9.122, 5.416, 15.346], [9.008, 3.63, 10.446], [0.328, 7.123, 9.14], [5.193, 7.852, 10.691], [5.212, 7.612, 17.184], [6.005, 2.533, 15.961], [0.644, 3.569, 9.048], [4.739, 2.2, 7.894], [10.146, 8.079, 6.766], [4.772, 8.794, 7.155], [8.255, 6.241, 12.15], [6.522, 4.073, 8.229], [7.016, 1.912, 6.616], [3.622, 9.763, 9.334], [6.17, 6.789, 8.276], [6.5, 10.273, 11.91], [5.922, 2.996, 7.138], [5.887, 7.631, 6.902], [10.114, 2.183, 13.06], [8.675, 8.676, 7.25], [9.97, 7.805, 14.671], [8.685, 10.321, 7.299], [0.216, 5.49, 17.496], [0.257, 4.085, 6.441], [2.465, 3.141, 7.065], [9.685, 5.922, 12.834], [2.119, 8.528, 7.584], [7.323, 1.287, 9.065], [10.026, 3.853, 7.895], [3.101, 0.407, 6.998], [5.366, 3.873, 5.878], [4.777, 6.454, 11.325], [0.922, 7.451, 7.647], [9.173, 0.393, 14.898], [8.62, 2.81, 12.945], [9.201, 5.213, 8.295], [2.534, 4.498, 11.76], [5.522, 5.244, 10.355], [3.167, 1.871, 7.746], [7.318, 8.254, 6.412], [8.935, 2.302, 24.638], [7.58, 9.306, 26.098], [2.329, 5.802, 26.108], [7.58, 5.801, 26.1], [8.948, 5.801, 24.631], [6.278, 4.049, 25.737], [8.948, 9.303, 24.629], [3.207, 2.679, 16.238], [0.502, 3.702, 20.914], [10.021, 8.069, 17.695], [1.033, 7.551, 25.738], [6.285, 7.552, 25.729], [4.895, 6.3, 18.062], [7.521, 0.566, 24.148], [5.13, 2.304, 26.166], [-0.156, 0.219, 21.491], [5.222, 4.302, 22.142], [2.272, 4.044, 24.157], [5.306, 2.168, 22.518], [1.025, 0.554, 25.745], [0.822, 6.265, 21.888], [0.891, 8.903, 21.938], [2.827, 5.526, 16.514], [3.151, 1.367, 19.106], [6.812, 7.906, 22.149], [-0.123, 2.302, 26.168], [4.8, 4.049, 24.353], [1.371, 2.264, 19.441], [2.164, 4.925, 20.842], [3.695, 5.802, 24.636], [-0.448, 4.049, 24.355], [5.14, 5.807, 26.158], [5.506, 0.34, 17.776], [9.017, 1.744, 22.34], [2.284, 7.554, 24.154], [4.799, 0.556, 24.353], [3.683, 2.303, 24.645], [7.091, 1.238, 20.142], [6.651, 9.687, 19.181], [3.476, 5.791, 22.496], [5.141, 9.3, 26.159], [3.667, 3.617, 21.172], [4.81, 7.554, 24.342], [2.512, 6.855, 20.088], [6.278, 0.555, 25.737], [3.608, 9.194, 22.488], [3.695, 9.304, 24.637], [9.82, 7.612, 21.384], [2.321, 2.305, 26.126], [2.44, 7.627, 22.048], [7.522, 4.043, 24.149], [9.186, 4.518, 21.077], [-0.112, 5.805, 26.162], [1.652, 1.075, 21.278], [2.329, 9.305, 26.11], [8.72, 6.08, 22.409], [-0.449, 0.556, 24.354], [2.27, 0.566, 24.159], [6.768, 0.713, 16.288], [7.493, 8.098, 20.344], [1.027, 4.049, 25.744], [7.572, 2.304, 26.117], [9.436, 6.111, 19.926], [-0.438, 7.553, 24.345], [9.855, 9.237, 20.048], [7.535, 7.554, 24.144], [7.044, 1.188, 22.236], [10.103, 10.093, 18.209], [6.235, 9.905, 22.02], [-0.113, 9.299, 26.161], [2.19, 4.121, 18.961], [3.778, 8.918, 13.222], [7.052, 4.925, 16.85], [8.821, 9.126, 22.506], [4.947, 4.593, 14.992], [-0.348, 1.111, 19.704], [0.855, 1.899, 17.537], [5.281, 0.162, 15.057], [3.438, 6.376, 14.463], [6.004, 2.725, 13.085], [2.916, 4.336, 13.328], [7.079, 2.932, 11.172], [6.634, 8.205, 17.718], [5.96, 6.14, 21.924], [3.889, 0.559, 21.158], [8.624, 6.289, 17.703], [6.108, 8.88, 13.623], [5.8, 9.909, 9.964], [3.27, 0.224, 17.084], [4.782, 4.215, 17.346], [1.09, 3.823, 16.229], [8.507, 3.618, 19.321], [-0.081, 10.129, 15.716], [8.119, 10.466, 17.839], [7.327, 3.99, 14.707], [7.286, 4.972, 12.438], [5.102, 6.523, 12.892], [2.793, 0.598, 11.899], [1.899, 8.266, 15.687], [3.889, 8.535, 17.39], [1.816, 7.258, 17.872], [2.73, 0.556, 14.514], [0.475, 2.867, 14.238], [4.795, 9.6, 19.877], [4.139, 2.413, 14.183], [1.123, 5.74, 14.592], [5.787, 3.278, 19.128], [1.606, 9.637, 18.164]]}, "run_times": ["melt and quench of 2 cells with the learned potential PET-MAD, 64 runs (180 atoms): 2,198 to 5,347 s each on 4 vCPUs (AMD EPYC, Intel Xeon).", "r²SCAN relaxation, 127 runs (180 atoms): 214 to 1,680 s each on 16 vCPUs (AMD EPYC, Intel Xeon).", "HSE06 single point, 4 runs (180 atoms): 546 to 1,137 s each on 16 vCPUs (AMD EPYC, Intel Xeon)."]}